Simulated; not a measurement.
{"formula": "Ba3Zn2Bi4", "space_group": "C2/m", "property": "Bader charges", "method": {"name": "r²SCAN+rVV10, with Bader's analysis of the density", "program": "our DFT code", "known_error": "In our tests on over 100 crystals, our DFT code's and VASP's mean charges of an element differed by 0.01 e in the median, and by about 0.3 e at most, in perchlorates, where our DFT code's match a calculation with all the electrons."}, "notes": ["Sites are numbered by element in the order of the structure's list, and are given only where an element's atoms differ by 0.05 e or more.", "A Bader charge is not an oxidation state: in a salt it's usually smaller, and in an alloy it also counts how the atoms share the space.", "Our own script averages the atoms' charges, and gives any maximum of the density on a bond between two like atoms of a non-metal or metalloid to those atoms.", "Electrons between the atoms, as in an electride, count as an atom's unless the density has a maximum there.", "The values leave out spin–orbit coupling."], "structure": {"cell": {"a": 17.906, "b": 4.893, "c": 7.769, "beta": 112.7}, "sites": [["Ba", "2a", 0, 0, 0], ["Ba", "4i", 0.1435, 0, 0.6076], ["Zn", "4i", 0.3346, 0, 0.039], ["Bi", "4i", 0.2069, 0, 0.1734], ["Bi", "4i", 0.4978, 0, 0.3061]], "relaxed_in": "r²SCAN+rVV10", "starting_structure": "a calculated one from the Open Quantum Materials Database"}, "values": {"mean_charges_e": {"Ba": 1.26, "Zn": 0.11, "Bi": -1.0}, "charges_of_unlike_sites_e": {"Ba1": 1.21, "Ba2": 1.29, "Bi1": -1.03, "Bi2": -0.97}, "mean_basin_volumes_Å3": {"Ba": 29.7, "Zn": 20.6, "Bi": 45.9}}, "ground_state": {"method": "r²SCAN+rVV10", "program": "our DFT code", "energy_above_hull_meV_per_atom": 20, "magnetic_order": "none"}, "run_times": {"this_property": ["Our DFT code, r²SCAN+rVV10 single point with Bader charges (9 atoms, 300 k-points): 19 s on 16 vCPUs (AMD EPYC)."]}}